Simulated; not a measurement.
{"formula": "LaAg2InF8", "space_group": "P2/m", "property": "band gap under pressure", "method": {"name": "r²SCAN, from cells of slightly less and more volume with the shape and atoms relaxed, at 0 K", "program": "dft", "known_error": "In our tests of r²SCAN on nine mostly stiff crystals without moments, the gap's dE/d ln V was on average 1.0 eV from the measured one and its dE/dP 7 meV per GPa, though a soft crystal's error per GPa can be many times that."}, "notes": ["The remaining notes are on the crystal's structure and ground state.", "r²SCAN puts Cu's and Ag's filled d levels too high, so such a compound's gap is typically 1 to 2 eV too narrow, and can close."], "caution": "Some of these results are doubtful; see the notes after them.", "structure": {"cell": {"a": 3.922, "b": 7.697, "c": 5.825, "beta": 91.8}, "sites": [["Ag", "2i", 0, 0.2724, 0], ["La", "1g", 0.5, 0, 0.5], ["In", "1h", 0.5, 0.5, 0.5], ["F", "2m", 0.0046, 0, 0.7367], ["F", "2n", 0.0265, 0.5, 0.2951], ["F", "4o", 0.4772, 0.2721, 0.7172]], "relaxed_in": "r²SCAN", "starting_structure": "a calculated one from the Alexandria database"}, "values": {"gap_slope_with_pressure_meV_per_GPa": null, "gap_slope_with_log_volume_eV": null, "least_direct_gap_slope_with_log_volume_eV": null, "hydrostatic_bulk_modulus_GPa": null}, "ground_state": {"method": "r²SCAN", "program": "dft", "energy_above_hull_meV_per_atom": 71, "band_gap_eV": 2.19, "magnetic_order": "none"}, "notes_on_the_results": {"notes": ["Under pressure the cell's shape doesn't follow smoothly, so the numbers that follow may be far off, and don't count as results. With 2% less and more volume (steps of 0.02 in ln V), and the shape and atoms relaxed, the pressure changes by +1.50 and −1.28 GPa, which is a bulk modulus of 69.5 GPa. Each 1% of volume changes a by 0.59%, b by 0.13% and c by 0.30%, and the angles too. The r²SCAN gap changes by −31 meV when squeezed and by +48 meV when stretched. Those make no single slope. The squeezed side alone gives a dE/d ln V of 1.54 eV and the stretched side 2.39, and neither counts as a result. The least direct gap changes by −26 meV when squeezed and by +38 meV when stretched. Those make no single slope. The squeezed side alone gives a dE/d ln V of 1.30 eV and the stretched side 1.90, and neither counts as a result."]}, "run_times": {"this_property": ["r²SCAN relaxation in a fixed cell, 9 runs (12 atoms, 240 k-points): from 12 s (4 steps) to 23 s (5 steps) on 16 vCPUs (AMD EPYC), summing to 2.5 min.", "r²SCAN single point with band energies, 3 runs (12 atoms, 48 k-points, bands at 75 k-points): 14 s each on 4 vCPUs (AMD EPYC), summing to 42 s.", "Together these used 43 vCPU-minutes."]}}